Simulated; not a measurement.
{"formula": "Rb2MnSc2Se6", "space_group": "C2/m", "property": "magnetic ordering temperature, exchange couplings and magnons", "method": {"name": "r²SCAN+rVV10 fit to collinear orders' energies, with a classical Monte Carlo", "program": "The DFT code and UppASD 6.0.2", "known_error": "On insulators in our tests, it came within a quarter of the measured ordering temperature for 8 of 17, and was mostly too high."}, "notes": ["These values belong to the calculated collinear order, which may well not be the real one, and another order would have others.", "The couplings are from the energies of collinear orders, with the relaxed crystal held. 10 runs were made, in cells of up to 22 atoms. The k-meshes have 30 to 45 points.", "The Curie–Weiss temperature is much rougher than an ordering temperature, and can have the wrong sign where couplings compete.", "A coupling's neighbours are the number of such pairs that an atom of its first site has, on average.", "With the same couplings, quantum spins S would have mean-field and Curie–Weiss temperatures (S + 1)/S times as large as these classical ones.", "For Cr, Mn, Fe and Ni, r²SCAN's couplings are about 1.2 to 2.2 times too strong (judging by Alaei et al., arXiv:2504.15764). Classical spins order too low, which partly hides that in the temperature.", "The remaining notes are on the crystal's structure and ground state.", "Without a U, the gap in r²SCAN+rVV10 of a compound with moments on an open d shell can be several times too narrow.", "r²SCAN+rVV10 can choose the wrong magnetic order, or give one to a crystal that really has none."], "caution": "Some of these results are doubtful; see the notes after them.", "structure": {"cell": {"a": 6.633, "b": 11.433, "c": 8.362, "beta": 106.36}, "sites": [["Rb", "4g", 0, 0.1726, 0], ["Mn", "2c", 0, 0, 0.5], ["Sc", "4h", 0, 0.3321, 0.5], ["Se", "4i", 0.2513, 0, 0.3194], ["Se", "8j", 0.2233, 0.1554, 0.6824]], "relaxed_in": "r²SCAN+rVV10", "starting_structure": "a calculated one from the Alexandria database"}, "values": {"curie_temperature_K": 23, "mean_field_temperature_K": 48, "curie_weiss_temperature_K": 48, "model_keeps_the_order": true, "magnon_bandwidth_meV": 13, "mean_spins_with_what_they_induce_μB": {"Mn": 3.0}, "chief_couplings": [{"pair": "Mn–Mn", "distance_Å": 6.61, "neighbours": 4, "J_meV": 1.76}, {"pair": "Mn–Mn", "distance_Å": 6.63, "neighbours": 2, "J_meV": 2.74}]}, "ground_state": {"method": "r²SCAN+rVV10", "program": "dft", "energy_above_hull_meV_per_atom": 39, "magnetic_order": "ferromagnetic", "kind_of_order_is_decided_in_this_method": false}, "notes_on_the_results": {"notes": ["They are fitted to E = −Σ J e·e over pairs of unit vectors, so a positive J favours parallel spins. There are 4 couplings, out to 9.1 Å, which take in those of longer bonds. Of the couplings, 2 are too small to tell from none, and taken as none. The fit misses the energies by 0.20 meV per spin, where those energies span 9.2 meV per spin. So large a misfit could hide weak couplings that matter, so the results are rough.", "All of one atom's couplings add up to: Mn +12.5 meV.", "In the model this order is stable against every small turn, so no spiral, canting or other order lies lower.", "In one direction its order has next to no stiffness, since its layers or chains are hardly coupled or since couplings cancel, and a lone layer or chain of such spins never quite orders. So the Monte Carlo's figure is only an estimate: the temperature at which the order spreads across the finite sample that was simulated, or across one of its layers. Whether and where the real crystal orders would depend on its anisotropy and on quantum fluctuations, which are left out.", "The magnons are from linear spin-wave theory without anisotropy, and some spins twist almost freely, at least in one direction, so no stiffness is given for the long waves.", "The remaining notes are on the crystal's structure and ground state.", "The magnetic order is undecided, since the lowest states are too close to rank with confidence."]}, "run_times": {"this_property": ["r²SCAN+rVV10 single point, 10 runs (22 atoms, spin-polarised): from 17 s (32 k-points) to 51 s (45 k-points) on 16 vCPUs (Intel Xeon), summing to 5.3 min.", "UppASD, classical Heisenberg Monte Carlo temperature scan with the model's ground state and spin waves (1 spin and 3 couplings per cell, supercells of some thousands of spins): 20 s on 16 vCPUs (AMD EPYC).", "Together these used 90 vCPU-minutes."]}}